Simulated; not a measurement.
{"formula": "Ca2Cu", "space_group": "Pnma", "property": "electric field gradients and quadrupole couplings", "method": {"name": "r²SCAN", "program": "dft", "known_error": "In our tests on 74 crystals, 83 quadrupole couplings of various elements lay typically 10% from the measured ones, and within 25% four times in five, though small ones can be far off."}, "notes": ["The gradients are for atoms at rest. Vzz is the tensor's principal value of largest size. A coupling is the size of eQVzz/h, for the isotope's tabulated quadrupole moment Q (Stone, IAEA, INDC(NDS)-0833, 2021). A site's number counts its element's sites in the structure's order.", "The remaining notes are on the crystal's structure and ground state.", "A crystal with this formula and space group has been made, but this one began from another, predicted structure, and needn't have the same arrangement of atoms."], "caution": "Some of these results are doubtful; see the notes after them.", "structure": {"cell": {"a": 7.92, "b": 4.539, "c": 9.414}, "sites": [["Ca", "4c", 0.0218, 0.25, 0.1691], ["Ca", "4c", 0.1491, 0.25, 0.568], ["Cu", "4c", 0.2604, 0.25, 0.876]], "relaxed_in": "r²SCAN", "starting_structure": "a calculated one from the Alexandria database"}, "values": {"sites": {"Ca1": {"Vzz_1e21_V_per_m2": 0.81, "asymmetry": 0.37, "isotope": "43Ca", "quadrupole_coupling_size_MHz": 0.795, "highest_NQR_line_MHz": 0.168}, "Ca2": {"Vzz_1e21_V_per_m2": 0.94, "asymmetry": 0.49, "isotope": "43Ca", "quadrupole_coupling_size_MHz": 0.929, "highest_NQR_line_MHz": 0.194}, "Cu": {"Vzz_1e21_V_per_m2": -1.76, "asymmetry": 0.09, "Vzz_axis": "at 80° to its shortest bond (to Ca)", "isotope": "63Cu", "quadrupole_coupling_size_MHz": 9.35, "highest_NQR_line_MHz": 4.68}}}, "ground_state": {"method": "r²SCAN", "program": "dft", "energy_above_hull_meV_per_atom": 70, "magnetic_order": "none"}, "notes_on_the_results": {"notes": ["Among the atoms of Cu, Vzz lies along 2 different directions.", "By Löwdin's projections, Cu's d orbitals hold 9.79 electrons, and dxy + dx²−y² − (dxz + dyz)/2 − dz² is −0.01, with z along the axis of Vzz. These counts move charge from anions to cations, so they compare only between sites with like neighbours, and to about 0.03 electron. A positive imbalance makes Vzz more positive, but uneven p orbitals, which aren't counted, often outweigh it.", "At Ca1 and Ca2, a coarser mesh of k-points may change the gradient by up to a quarter, or by 0.04 × 10²¹ V/m² where it is small.", "The remaining notes are on the crystal's structure and ground state.", "The crystal lies 70 meV per atom above another structure of this formula, one from the Materials Project in space group Pnma too but with its atoms arranged differently."]}, "run_times": {"this_property": ["r²SCAN single point with electric field gradients, 2 runs (12 atoms): 8 s (270 k-points) and 11 s (540 k-points) on 16 vCPUs (AMD EPYC).", "r²SCAN single point (12 atoms, 270 k-points): 14 s on 16 vCPUs (AMD EPYC).", "Together these used 8.8 vCPU-minutes."]}}